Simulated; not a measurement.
{"film": "amorphous In–Ga oxide (In:Ga = 1:5)", "defect": "an oxygen vacancy", "method": "Plane-wave PAW DFT in VASP 6.6.1, with the potentials In_d, Ga_d_GW, Zn, O and H, at 450 eV, in a periodic amorphous cell of about 72 metal atoms, made self-consistent at the one k-point (¼, ¼, ¼). Each run begins with a rough one in PBEsol, which in a charged cell gives a BRMIX warning, as it starts from neutral atoms. Every run is a single point at a structure that r²SCAN relaxed in our DFT code, in a cell that a learned potential had quenched. A defect's structure is a minimum from a search about one site. It needn't be the lowest there, nor its charge the stable one. The cell has one defect for about 100 O, and a uniform background cancels any charge. Its O are matched to the perfect film's by the least movement, which also names any vacant site, and a distance from the defect is from the nearest of that site and its H. r²SCAN and LAK are meta-GGAs, and HSE06 is a screened hybrid. A quadrupole coupling, as NMR sees it, is C_Q = eQV_zz/h, where V_zz is the largest principal value in size of the electric field gradient at the nucleus, with the atoms at rest and no spin. η is that tensor's asymmetry, from 0 to 1, and near 1 the sign of C_Q means little. Q is 2.85783 for ²H, −25.58 for ¹⁷O, 772 for ¹¹⁵In, 107 for ⁷¹Ga and 122 for ⁶⁷Zn, in mb (Pyykkö, Mol. Phys. 116, 1328, 2018), the last good to 8%. The cores are frozen, so their polarisation is left out. The atoms described are any H, any hydroxyl's O, the nearest metal to any H on metal and, where electrons are trapped, the nearby metal or pair of metals whose spheres gain most s electrons in r²SCAN. Beside an H, those must also match the metals that hold the electrons in our DFT code. If that leaves no O or no metal, the most changed one is added, which is that within 4 Å whose 1s level the defect moves most, up or down. In, Ga and Zn count as bonded to O within 2.65, 2.35 and 2.5 Å, and to H within 2.45, 2.2 and 2.25, and H to O within 1.3.", "film's_making": "The film is modelled by 8 cubic, periodic and stoichiometric cells of 180 atoms, with no surface and no hydrogen of their own. A learned potential cooled each from a melt, at 10 K/ps from 1,900 to 700 K, at no pressure. r²SCAN relaxed the cells to zero pressure, though a cube keeps a shear stress of about 1 GPa, and aged them: it put a vacancy (neutral, and +2) or a proton at each O, or a hydride beside each metal atom, relaxed, undid that and relaxed again, and kept any form that was over 0.04 eV lower with no O–O or metal–metal bond. A wider search can still find lower ones. A sputtered or ALD film isn't made so, and its structure may differ.", "known_errors": "Against PySCF's r²SCAN with all electrons in 11 small molecules, the gradients at In, Ga and Zn were on average 10 to 12% too small with the usual potentials, and 2 to 4% with semicore ones, which free the next s and p shells. With either they were about 4% too small at O, and 3% too large at H. In four cells of amorphous InGaZnO₄, semicore potentials raised In's by 10%, Ga's by 9% and Zn's by 4%. No value here is corrected for that. In five defects' cells with the usual potentials, a cutoff of 600 eV or four k-points moved an element's in r²SCAN by under 1% on average. No larger cell was tried, and no second code has repeated a film.", "lab_check": "Against seven measured couplings of Zn, Ga and O in crystalline oxides and hydroxides, r²SCAN's median miss was 20%, which misses our bar of 15%, LAK's 20% and HSE06's 18%. r²SCAN's were 20 to 26% too small at three Ga, 43% at the one Zn, and up to 17% too large at three O. With semicore potentials, which we tried afterwards, its median miss was 18%. We found none at In or H, or in a film.", "series": "Quadrupole couplings: oxygen vacancies in amorphous In–Ga oxide (In:Ga = 1:5)", "cell": {"name": "cell 1, site 114", "atoms_with_no_defect": "In12 Ga60 O108", "side_Å": 12.97, "film's_density_g/cm³": 5.5}, "charge": "0", "metals_about_the_vacant_site_in_the_perfect_film": "Ga3", "atoms_within_4_Å_of_the_defect_or_described_below,_by_their_numbers_in_this_cell,_xyz_in_Å": "the vacant site: 0.00 0.00 0.00; Ga 38: 0.20 0.02 1.43; Ga 36: 1.19 -0.31 -0.92; Ga 52: -1.53 0.85 -1.49; O 87: -0.08 -0.10 -2.48; O 108: -0.41 2.26 -1.07; O 104: -2.15 -0.87 -1.08; Ga 12: -0.76 -2.03 -1.57; O 114: -1.50 0.34 2.24; O 146: 1.06 -2.16 -1.32; O 120: 1.69 1.16 1.86; O 172: 0.53 -1.71 2.28; O 92: -2.70 1.69 -0.11; O 130: 2.87 0.01 -1.59; O 142: -1.21 -3.13 -0.04; Ga 19: 1.76 2.80 0.90; O 148: 2.11 2.68 -0.93; Ga 39: -0.08 -3.29 1.46; O 99: 0.12 3.46 1.35; In 3: -3.67 0.53 1.25; In 11: -1.59 3.63 0.03; Ga 13: 0.65 3.23 -2.25", "about_this_form": ["The film doesn't go back once this defect is undone, so its changes include a lasting rearrangement."], "nuclei": [{"nucleus": "¹⁷O of atom 172", "is": "the most changed O within 4 Å", "neighbours_(and_how_many_O_each_metal_has)": "Ga at 1.86 Å (4 O), Ga at 1.88 Å (4 O), Ga at 1.96 Å (3 O)", "from_the_defect_Å": 2.9, "in_the_perfect_film": "Ga at 1.81 Å (4 O), Ga at 1.85 Å (4 O), Ga at 1.97 Å (5 O)", "moved_from_there_Å": 0.25, "in_the_perfect_film_in_r²SCAN": {"C_Q_MHz": 5.42, "η": 0.12}, "C_Q_MHz": {"r²SCAN": 6.51, "LAK": 6.03, "HSE06": 6.73}, "η": {"r²SCAN": 0.26, "LAK": 0.28, "HSE06": 0.26}}, {"nucleus": "⁷¹Ga of atom 38", "is": "a metal with a share of the trapped electrons", "neighbours": "O at 1.91, 1.92 and 1.96 Å; nearest metal Ga at 2.57 Å", "from_the_defect_Å": 1.44, "in_the_perfect_film": "O at 1.89, 1.90, 1.96, 1.97 and 2.05 Å; nearest metal Ga at 2.89 Å", "moved_from_there_Å": 0.44, "s_electrons_gained_in_r²SCAN": 0.12, "in_the_perfect_film_in_r²SCAN": {"C_Q_MHz": 15.4, "η": 0.23}, "C_Q_MHz": {"r²SCAN": -16.3, "LAK": -17.0, "HSE06": -17.1}, "η": {"r²SCAN": 0.9, "LAK": 0.9, "HSE06": 0.89}}, {"nucleus": "⁷¹Ga of atom 36", "is": "a metal with a share of the trapped electrons", "neighbours": "O at 1.84, 1.89 and 2.03 Å; nearest metal Ga at 2.57 Å", "from_the_defect_Å": 1.54, "in_the_perfect_film": "O at 1.79, 1.84, 1.85 and 1.90 Å; nearest metal Ga at 2.73 Å", "moved_from_there_Å": 0.39, "s_electrons_gained_in_r²SCAN": 0.1, "in_the_perfect_film_in_r²SCAN": {"C_Q_MHz": -22.8, "η": 0.4}, "C_Q_MHz": {"r²SCAN": -26.6, "LAK": -28.0, "HSE06": -27.8}, "η": {"r²SCAN": 0.87, "LAK": 0.83, "HSE06": 0.86}}], "other_atoms_within_4_Å": {"columns": "the atom (and its neighbours), its distance from the defect in Å, C_Q in MHz in the perfect film in r²SCAN, the same here in r²SCAN, LAK and HSE06, and η here in r²SCAN", "rows": ["Ga 52 (5 O, was 6 O) 2.30 -18.7 -18.2 -18.5 -18.8 0.71", "O 87 (Ga4, was Ga3) 2.48 3.95 -3.79 -3.62 -3.91 0.61", "O 108 (InGa2) 2.53 5.53 4.21 4.00 4.38 0.82", "O 104 (Ga3) 2.56 5.53 5.17 4.83 5.38 0.55", "Ga 12 (5 O, was 4 O) 2.67 20.3 20.3 20.5 21.0 0.73", "O 114 (InGa2) 2.72 5.20 -6.10 -5.66 -6.30 0.88", "O 146 (InGa2) 2.74 5.60 5.35 4.99 5.57 0.46", "O 120 (Ga3) 2.77 4.92 6.35 5.93 6.58 0.35", "O 92 (In2Ga2) 3.19 1.95 -1.91 -1.72 -2.07 0.31", "O 130 (InGa2) 3.28 5.44 5.26 4.79 5.55 0.22", "O 142 (Ga3) 3.36 4.98 5.29 4.99 5.45 0.95", "Ga 19 (4 O) 3.43 17.8 17.8 17.7 18.0 0.77", "O 148 (Ga3) 3.54 5.76 6.10 5.82 6.24 0.46", "Ga 39 (4 O) 3.60 -15.0 -15.3 -15.2 -15.7 0.37", "O 99 (InGa2) 3.72 4.59 4.82 4.44 5.05 0.81", "In 3 (5 O) 3.91 -292 -307 -304 -323 0.66", "In 11 (6 O) 3.97 -213 -156 -155 -163 0.60", "Ga 13 (5 O) 3.99 -25.0 -20.0 -20.3 -20.7 0.80"]}, "run_times": ["r²SCAN ground state, with core levels and field gradients, in VASP, 2 runs (179 to 180 atoms): 590 to 665 s each on 16 vCPUs (Intel Xeon).", "LAK ground state, with core levels and field gradients, in VASP (179 atoms): 948 s on 16 vCPUs (AMD EPYC).", "HSE06 ground state, with core levels and field gradients, in VASP (179 atoms): 3,118 s on 16 vCPUs (Intel Xeon)."]}